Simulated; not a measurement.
{"formula": "Zr6AlSn2", "space_group": "P-62m", "property": "relaxed structure and formation energy", "method": {"name": "r²SCAN", "program": "dft", "known_error": "On alloys and other crystals with few anions or none in our tests, it missed measured formation enthalpies by 0.05 eV per atom and volumes by 1.5% on average. Its competing phases and elements may have used any of our builds. Put on one zero, their energies agreed within 0.13 meV per atom in nine of ten, but about one magnetic run in fifty ended in another state."}, "notes": ["A learned potential took the relaxation's first steps, and DFT finished it. No distortion of lower symmetry was looked for, except any that an order of spins or orbitals brings, so the crystal may be unstable against one.", "The values with spin–orbit coupling rest on a further run, with no atom moved. All the others leave it out.", "The hull is built from a list of measured and predicted phases of these elements, in the same method. Most of those were relaxed by a learned potential and then loosely by DFT, which in a few left the potential's cell as it was.", "In our tests the cohesive energies of 22 transition metals missed by 0.4 eV per atom on average, and a compound carries its elements' errors in proportion.", "The states at the Fermi level are averaged over about 0.1 eV.", "A label such as Zr1 counts that element's sites, in the structure's order.", "The formation energy is relative to ω-Zr (lower in r²SCAN than its usual form), fcc Al and grey Sn.", "Our list of phases has no other structure of this formula, so none was compared.", "r²SCAN puts grey tin, the reference for Sn, about 0.1 eV per atom too far below white tin, the metal (against the real difference in Mehl et al., arXiv:2010.07168). So a metal's formation energy can be about 0.1 eV too high for each Sn atom, as our fit to measured intermetallics also finds, with a wide scatter. That changes its energy above the hull only where elemental Sn is a competing phase."], "structure": {"cell": {"a": 7.76, "c": 3.886}, "sites": [["Zr", "3f", 0.3978, 0, 0], ["Zr", "3g", 0.7513, 0, 0.5], ["Al", "1a", 0, 0, 0], ["Sn", "2d", "1/3", "2/3", 0.5]], "relaxed_in": "r²SCAN", "before_relaxation": {"source": "a calculated one from the Alexandria database", "space_group": "P-62m", "cell": {"a": 7.779, "c": 3.879}, "sites": [["Zr", "3f", 0.3966, 0, 0], ["Zr", "3g", 0.7504, 0, 0.5], ["Al", "1a", 0, 0, 0], ["Sn", "2d", "1/3", "2/3", 0.5]]}}, "values": {"formation_energy_eV_per_atom": -0.496, "energy_above_hull_meV_per_atom": 30, "cohesive_energy_eV_per_atom": 5.41, "band_gap_eV": 0.0, "states_at_fermi_level_per_eV_per_atom": 0.71, "unenhanced_sommerfeld_coefficient_mJ_per_K2_per_mol_of_atoms": 1.68, "density_g_per_cm3": 6.65, "volume_Å3_per_atom": 22.52, "magnetic_order": "none", "formation_energy_with_spin_orbit_eV_per_atom": -0.498, "band_gap_with_spin_orbit_eV": 0.0, "states_at_fermi_level_with_spin_orbit_per_eV_per_atom": 0.71, "dimensions_of_bonding": 3, "is_polar": false, "nearest_neighbours_Å": {"Zr–Al": 2.74, "Zr–Sn": 2.97}, "neighbours": {"Zr1": "4 Sn at 3.07 Å, 1 Al at 3.09 Å and 6 Zr (4 at 3.33 and 2 at 3.36 Å)", "Zr2": "2 Al at 2.74 Å, 2 Sn at 2.97 Å and 8 Zr (4 at 3.33, 2 at 3.34 and 2 at 3.36 Å)", "Al": "9 Zr (6 at 2.74 and 3 at 3.09 Å) [tricapped trigonal prism]", "Sn": "9 Zr (3 at 2.97 and 6 at 3.07 Å)"}, "shortest_distances_of_other_pairs_Å": {"Al–Al": 3.89, "Sn–Sn": 3.89}, "lowest_mixture_of_other_formulas": [{"formula": "Zr5AlSn2", "space_group": "I4/mcm", "share_of_atoms": 0.889, "formation_energy_eV_per_atom": -0.593, "structure_is_by_analogy": true}, {"formula": "Zr", "share_of_atoms": 0.111}], "energy_above_that_mixture_meV_per_atom": 30}, "notes_on_the_results": {"notes": ["No lower state came from starting with parallel or opposed spins."]}, "run_times": {"relaxation_and_ground_state": ["The learned potential PET-MAD, first guess at the structure, which DFT may not use (9 atoms): 12 s on 4 vCPUs (Intel Xeon).", "r²SCAN single point, 13 runs (9 atoms): from 10 s (225 k-points, light settings) to 31 s (225 k-points, spin-polarised, light settings) on 4 vCPUs (AMD EPYC), summing to 4.2 min.", "r²SCAN single point, 6 runs (18 atoms, spin-polarised, light settings): from 12 s (5×5×5 k-mesh) to 49 s (180 k-points) on 16 vCPUs (AMD EPYC), summing to 2.6 min.", "r²SCAN relaxation (9 atoms, 225 k-points, 6 steps): 27 s on 4 vCPUs (AMD EPYC).", "r²SCAN single point with band energies (9 atoms, 250 k-points, bands at 128 k-points): 11 s on 16 vCPUs (AMD EPYC).", "r²SCAN single point with density of states (9 atoms, 128 k-points, 1,024-point k-mesh for the density of states): 23 s on 4 vCPUs (AMD EPYC).", "r²SCAN+SOC single point with density of states (9 atoms, 128 k-points, 1,024-point k-mesh for the density of states): 28 s on 16 vCPUs (AMD EPYC).", "Together these used 73 vCPU-minutes."]}}